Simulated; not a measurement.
{"material": "amorphous SiO₂/largely crystalline HfO₂ with an oxide layer of 50% Ba and 50% Yb", "family": "dipole layers between amorphous silica and largely crystalline hafnia", "design": {"dopant": "Ba", "codopant": "Yb", "share": 50}, "added_cations_1e14_per_cm2": {"Ba": 3.63, "Yb": 3.63}, "method": "Learned potentials made this structure. NEP89 quenched the two films, and PET-MAD relaxed them, and then, with every mass set to 25 u, melted the middle of the stack at 5000 K, held it at 3200 K for 4.5 ps, cooled it to 1400 K in 9 ps and then to 100 K, and relaxed it. r²SCAN in VASP at 420 eV (PAW, Γ point, dipole correction) then relaxed it for up to 12 steps, towards 0.12 eV/Å. Atoms tagged 0 stayed where the potentials put them, and those tagged 2 moved as one body. A threshold shift is the vacuum step of a blank, which is the same stack with a layer of HfO₂, less this stack's. The learned potential is poor for open 4f shells, so it melted Lu in place of Yb, and only the DFT relaxation tells the two apart. There Yb is trivalent, with its 4f electrons held in the core, so their levels are left out of the gap. Our DFT code has no PAW file of Eu, Gd or Yb with 4f in the core, so VASP calculated these cells. The undoped ones are our DFT code's.", "check_against_measurements": "This method missed its check: for six elements, differences between mean shifts were 0.32 V off, where 0.25 was allowed and predicting no change gives 0.44. That supports a large change's direction, and not its size. The other quantities are unchecked. No measured shift was compared for Ba. No measured shift was compared for Yb.", "limits": "There is no silicon channel, gate metal or fixed charge, and the layer was put at the interface by hand. The potentials have no explicit long-range electrostatics. PET-MAD's energies favour large dipoles more than r²SCAN's do, so it probably exaggerates differences between layers. The slab's free faces can set its gap. The melt's height is fixed by an assumed volume for each oxide, which the added thickness mostly repeats.", "note": "This is one small glass. Its step scatters from glass to glass by 0.6 to 1.2 V, depending on the layer, so only the mean of many is a prediction. A state's shares are of its weight inside VASP's PAW spheres, and another division would give other shares.", "zero_of_the_shifts": "The blank only adds HfO₂ to HfO₂, which should shift nothing, yet its vacuum step lies 0.26 ± 0.05 V from that of the stack with no layer, for an unknown cause. So the zero of these shifts is unsure by about that much, and those from the blank were mostly more negative than the measured ones.", "threshold_shift_of_all_cells_V": {"mean": -0.922, "standard_error": 0.08, "cells": 127, "mean_from_the_stack_with_no_layer": -0.654}, "r2SCAN": {"vacuum_step_hafnia_less_silica_eV": -1.093, "slab_gap_eV": 3.511, "highest_filled_state_shares": {"O": 0.9, "Si": 0.0, "Hf": 0.06, "Ba": 0.01, "Yb": 0.03}, "lowest_empty_state_shares": {"O": 0.15, "Si": 0.0, "Hf": 0.85, "Ba": 0.0, "Yb": 0.0}, "threshold_shift_V": -0.732, "largest_force_left_eV_per_angstrom": 0.229, "dopants": {"Ba": {"effective_coordination_number": 4.64, "oxygen_bond_angstrom": 2.708, "share_of_its_oxygens_on_Si": 0.65, "share_of_its_oxygens_on_Hf": 0.24}, "Yb": {"effective_coordination_number": 4.76, "oxygen_bond_angstrom": 2.178, "share_of_its_oxygens_on_Si": 0.47, "share_of_its_oxygens_on_Hf": 0.41}}, "Si_O_Si_bridges": 42, "oxygens_on_one_Si": 12, "O_O_bonds": 0}, "structure_from_the_learned_potentials": {"cell_angstrom": [10.5, 10.5, 30.0], "elements": "O Si O O O O O O Si Si O O O Si O O O Si O O Si O O O Si Si O Si Si Si Si O O O O O O Si Si O Si O Si O O O O O Si Si O O O Si O O O Si O O Si O Si O O Si Si O O O O O Hf O O O Hf O O O O O O O O O Hf O Hf O O O O O O O Hf O O O O O Hf O Hf O O O Hf O Hf Hf Hf O O O Hf O Hf Hf O O O Hf Hf O Hf O Hf O O Hf O O O Hf O Hf Hf Hf O Hf O O O O O O Ba O O Ba Yb Yb O Yb Ba Yb O Ba O O", "tags": "110000110001111101010001101100011000100010010101110001001001010101101000212111222211222212122122111221111212222212121111211221222122111112122111111111111111111111", "positions_angstrom": [[2.563, 3.362, 11.192], [0.789, 1.127, 9.573], [7.84, 9.416, 5.961], [8.157, 5.403, 7.751], [1.144, 0.239, 6.208], [3.814, 4.537, 5.949], [2.418, 2.766, 16.863], [6.644, 0.895, 10.102], [5.002, 1.686, 6.484], [2.759, 5.348, 6.911], [5.724, 2.92, 5.738], [6.047, 3.751, 15.036], [6.069, 8.757, 10.621], [3.274, 10.322, 10.842], [9.177, 9.369, 12.862], [5.056, 7.117, 12.684], [7.448, 3.324, 9.259], [9.253, 5.224, 11.694], [1.737, 1.59, 8.33], [3.61, 8.738, 11.329], [8.158, 5.497, 6.123], [0.932, 2.723, 6.01], [3.029, 6.828, 6.33], [9.224, 5.091, 10.059], [10.078, 8.253, 12.126], [9.995, 9.21, 9.014], [9.981, 8.611, 10.487], [4.007, 2.719, 11.581], [6.322, 9.556, 6.527], [4.019, 7.942, 6.946], [8.679, 4.283, 8.801], [5.077, 6.167, 10.369], [0.206, 4.506, 12.066], [1.177, 5.092, 6.81], [6.14, 9.698, 8.145], [0.122, 8.522, 5.965], [7.574, 1.623, 14.666], [4.744, 5.787, 8.808], [5.435, 4.437, 6.192], [9.903, 0.354, 9.063], [4.983, 7.659, 11.183], [5.652, 0.36, 5.867], [0.051, 3.935, 6.588], [3.998, 9.566, 14.672], [9.838, 3.474, 7.983], [5.033, 2.988, 10.329], [8.956, 8.503, 8.001], [3.793, 1.048, 11.83], [1.079, 3.136, 11.833], [6.172, 2.327, 9.396], [4.578, 7.365, 8.382], [5.369, 8.294, 6.114], [9.338, 4.465, 5.634], [8.403, 5.742, 15.578], [8.583, 6.984, 5.723], [2.973, 9.179, 6.855], [0.293, 2.298, 10.592], [1.333, 9.26, 6.812], [5.412, 1.902, 8.029], [4.243, 10.415, 9.565], [9.041, 8.372, 6.379], [9.851, 6.48, 15.61], [1.845, 1.586, 6.71], [1.733, 0.118, 10.486], [5.596, 4.886, 7.754], [7.396, 2.986, 15.512], [5.823, 10.046, 9.644], [3.397, 1.702, 6.301], [1.07, 8.142, 12.745], [3.217, 5.222, 8.494], [0.969, 8.95, 8.369], [6.674, 5.241, 5.494], [6.344, 7.7, 24.08], [6.932, 7.37, 19.409], [10.3, 5.962, 24.453], [1.726, 4.462, 19.684], [7.695, 9.185, 18.241], [9.101, 2.406, 20.838], [2.242, 9.458, 24.501], [5.047, 9.45, 24.45], [2.561, 4.203, 22.677], [10.341, 4.214, 22.49], [3.846, 9.381, 20.855], [6.11, 2.166, 19.842], [2.243, 5.952, 24.494], [7.816, 0.704, 22.689], [6.342, 0.701, 24.077], [7.488, 9.454, 24.506], [10.453, 3.96, 20.371], [10.347, 0.705, 22.493], [9.407, 7.514, 18.659], [10.292, 2.465, 24.444], [2.566, 0.703, 22.685], [2.218, 9.044, 17.179], [5.097, 7.695, 22.492], [7.819, 7.708, 22.696], [2.351, 9.343, 19.177], [0.866, 2.084, 19.658], [7.298, 2.649, 17.109], [5.09, 4.2, 22.484], [2.236, 2.457, 24.495], [9.329, 4.058, 18.734], [4.886, 0.669, 20.359], [9.003, 9.38, 20.888], [2.612, 2.659, 18.745], [10.349, 7.719, 22.501], [3.409, 0.694, 18.928], [7.813, 4.209, 22.684], [3.681, 5.952, 22.967], [7.484, 2.454, 24.495], [8.931, 5.958, 22.98], [1.093, 4.206, 24.073], [2.783, 5.991, 18.839], [5.096, 0.696, 22.489], [1.734, 7.384, 19.861], [5.046, 5.946, 24.445], [5.246, 7.89, 20.3], [8.856, 9.157, 16.641], [10.405, 7.96, 20.408], [8.206, 5.856, 18.914], [5.042, 2.453, 24.442], [1.631, 6.236, 17.354], [6.142, 9.073, 17.052], [1.099, 7.708, 24.083], [1.093, 0.707, 24.078], [4.278, 5.975, 20.736], [3.682, 9.453, 22.972], [7.488, 5.951, 24.504], [8.926, 2.458, 22.97], [6.963, 4.505, 19.769], [10.298, 9.466, 24.464], [3.677, 2.454, 22.966], [3.802, 2.52, 20.836], [7.337, 6.363, 14.528], [6.156, 9.749, 19.812], [7.869, 2.526, 18.947], [7.717, 5.85, 17.05], [6.339, 4.202, 24.072], [10.192, 0.484, 20.249], [8.935, 9.458, 22.984], [2.567, 7.706, 22.688], [5.133, 4.08, 20.344], [4.051, 4.244, 18.67], [9.511, 5.917, 20.747], [8.644, 4.103, 15.296], [8.516, 0.617, 18.872], [1.176, 9.682, 20.9], [9.354, 6.76, 12.159], [7.301, 9.032, 14.634], [4.592, 3.406, 12.883], [4.017, 7.752, 18.696], [9.0, 1.415, 12.66], [0.178, 8.073, 16.954], [3.061, 8.081, 13.518], [1.046, 2.353, 13.208], [4.088, 8.351, 16.426], [4.062, 1.726, 14.967], [6.158, 5.026, 13.348], [3.306, 6.849, 15.126], [1.334, 4.797, 15.269], [7.947, 4.48, 12.29], [0.313, 9.592, 18.753]]}, "structure_after_r2SCAN": {"cell_angstrom": [10.5, 10.5, 30.0], "elements": "O Si O O O O O O Si Si O O O Si O O O Si O O Si O O O Si Si O Si Si Si Si O O O O O O Si Si O Si O Si O O O O O Si Si O O O Si O O O Si O O Si O Si O O Si Si O O O O O Hf O O O Hf O O O O O O O O O Hf O Hf O O O O O O O Hf O O O O O Hf O Hf O O O Hf O Hf Hf Hf O O O Hf O Hf Hf O O O Hf Hf O Hf O Hf O O Hf O O O Hf O Hf Hf Hf O Hf O O O O O O Ba O O Ba Yb Yb O Yb Ba Yb O Ba O O", "tags": "110000110001111101010001101100011000100010010101110001001001010101101000212111222211222212122122111221111212222212121111211221222122111112122111111111111111111111", "positions_angstrom": [[2.476, 3.274, 11.048], [0.782, 1.111, 9.57], [7.84, 9.416, 5.961], [8.157, 5.403, 7.751], [1.144, 0.239, 6.208], [3.814, 4.537, 5.949], [1.965, 2.189, 16.847], [6.635, 0.878, 10.101], [5.002, 1.686, 6.484], [2.759, 5.348, 6.911], [5.724, 2.92, 5.738], [5.823, 3.347, 14.924], [6.061, 8.742, 10.633], [3.257, 10.268, 10.823], [9.042, 9.205, 12.908], [5.042, 7.093, 12.698], [7.448, 3.324, 9.259], [9.188, 5.108, 11.713], [1.737, 1.59, 8.33], [3.589, 8.689, 11.318], [8.158, 5.497, 6.123], [0.932, 2.723, 6.01], [3.029, 6.828, 6.33], [9.261, 5.027, 10.077], [9.966, 8.158, 12.104], [9.995, 9.21, 9.014], [9.899, 8.6, 10.485], [3.915, 2.673, 11.52], [6.322, 9.556, 6.527], [4.019, 7.942, 6.946], [8.679, 4.283, 8.801], [5.079, 6.154, 10.367], [0.116, 4.356, 12.16], [1.177, 5.092, 6.81], [6.14, 9.698, 8.145], [0.122, 8.522, 5.965], [7.345, 1.173, 14.605], [4.744, 5.787, 8.808], [5.435, 4.437, 6.192], [9.903, 0.354, 9.063], [4.984, 7.635, 11.194], [5.652, 0.36, 5.867], [0.051, 3.935, 6.588], [3.663, 9.286, 14.772], [9.838, 3.474, 7.983], [5.025, 2.958, 10.345], [8.956, 8.503, 8.001], [3.767, 1.002, 11.808], [1.049, 3.045, 11.819], [6.177, 2.316, 9.402], [4.578, 7.365, 8.382], [5.369, 8.294, 6.114], [9.338, 4.465, 5.634], [8.156, 5.244, 15.6], [8.583, 6.984, 5.723], [2.973, 9.179, 6.855], [0.219, 2.215, 10.629], [1.333, 9.26, 6.812], [5.412, 1.902, 8.029], [4.234, 10.374, 9.555], [9.041, 8.372, 6.379], [9.609, 5.956, 15.62], [1.845, 1.586, 6.71], [1.723, 0.082, 10.459], [5.596, 4.886, 7.754], [7.105, 2.521, 15.466], [5.82, 10.029, 9.647], [3.397, 1.702, 6.301], [0.984, 8.067, 12.645], [3.217, 5.222, 8.494], [0.969, 8.95, 8.369], [6.674, 5.241, 5.494], [5.824, 7.045, 24.045], [6.44, 6.728, 19.384], [9.78, 5.306, 24.418], [1.206, 3.848, 19.6], [7.266, 8.564, 18.275], [8.587, 1.763, 20.813], [1.722, 8.802, 24.465], [4.527, 8.794, 24.414], [2.041, 3.547, 22.641], [9.821, 3.558, 22.455], [3.352, 8.746, 20.838], [5.602, 1.528, 19.776], [1.723, 5.296, 24.459], [7.296, 0.048, 22.654], [5.822, 0.045, 24.041], [6.968, 8.798, 24.471], [9.975, 3.294, 20.352], [9.827, 0.049, 22.458], [8.946, 6.899, 18.679], [9.772, 1.809, 24.409], [2.046, 0.047, 22.65], [1.776, 8.504, 17.217], [4.577, 7.039, 22.456], [7.299, 7.052, 22.66], [1.871, 8.729, 19.208], [0.373, 1.456, 19.662], [6.918, 2.128, 17.047], [4.57, 3.544, 22.449], [1.716, 1.801, 24.46], [8.843, 3.428, 18.756], [4.401, 0.036, 20.338], [8.506, 8.743, 20.858], [2.113, 2.038, 18.718], [9.829, 7.063, 22.465], [2.916, 0.074, 18.944], [7.293, 3.553, 22.648], [3.161, 5.296, 22.932], [6.964, 1.798, 24.46], [8.411, 5.302, 22.944], [0.573, 3.55, 24.038], [2.352, 5.366, 18.855], [4.576, 0.041, 22.454], [1.232, 6.766, 19.801], [4.526, 5.29, 24.41], [4.774, 7.269, 20.284], [8.444, 8.554, 16.69], [9.932, 7.335, 20.414], [7.747, 5.24, 18.951], [4.522, 1.797, 24.407], [1.363, 5.707, 17.291], [5.744, 8.535, 17.074], [0.579, 7.052, 24.048], [0.573, 0.051, 24.043], [3.774, 5.329, 20.71], [3.162, 8.798, 22.937], [6.968, 5.295, 24.469], [8.406, 1.802, 22.935], [6.455, 3.865, 19.699], [9.778, 8.81, 24.429], [3.157, 1.798, 22.93], [3.315, 1.877, 20.822], [7.13, 5.986, 14.591], [5.672, 9.103, 19.84], [7.376, 1.924, 18.914], [7.442, 5.257, 17.056], [5.819, 3.546, 24.037], [9.688, -0.142, 20.234], [8.415, 8.802, 22.949], [2.047, 7.05, 22.653], [4.646, 3.426, 20.322], [3.566, 3.597, 18.668], [9.004, 5.271, 20.742], [8.383, 3.609, 15.258], [8.025, 0.011, 18.86], [0.669, 9.031, 20.916], [9.282, 6.653, 12.144], [7.01, 8.715, 14.634], [4.358, 3.4, 12.841], [3.57, 7.143, 18.687], [9.071, 1.21, 12.855], [-0.218, 7.513, 17.019], [2.934, 7.854, 13.442], [1.186, 2.24, 13.189], [3.687, 7.914, 16.461], [3.641, 1.437, 14.837], [6.016, 4.768, 13.317], [3.06, 6.526, 14.979], [1.188, 4.46, 15.147], [7.861, 4.365, 12.254], [-0.162, 8.997, 18.773]]}, "run_times": ["melt and quench of 2 cells with the learned potential PET-MAD, 64 runs (162 atoms): 2,030 to 5,521 s each on 4 vCPUs (AMD EPYC, Intel Xeon).", "r²SCAN relaxation in VASP, 128 runs (162 atoms): 865 to 6,816 s each on 16 vCPUs (AMD EPYC, Intel Xeon).", "HSE06 single point in VASP, 4 runs (162 atoms): 1,138 to 2,024 s each on 16 vCPUs (AMD EPYC, Intel Xeon)."]}